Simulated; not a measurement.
{"formula": "MgB", "space_group": "Fmmm", "property": "Bader charges", "method": {"name": "r²SCAN, with Bader's analysis of the density", "program": "our DFT code", "known_error": "In our tests on over 100 crystals, our DFT code's and VASP's mean charges of an element differed by 0.01 e in the median, and by about 0.3 e at most, in perchlorates, where our DFT code's match a calculation with all the electrons."}, "notes": ["A Bader charge is not an oxidation state: in a salt it's usually smaller, and in an alloy it also counts how the atoms share the space.", "Our own script averages the atoms' charges, and gives any maximum of the density on a bond between two like atoms of a non-metal or metalloid to those atoms.", "Electrons between the atoms, as in an electride, count as an atom's unless the density has a maximum there."], "caution": "The crystal's structure or ground state is in some doubt; see the notes after the results.", "values": {"mean_charges_e": {"Mg": 1.07, "B": -1.07}, "mean_basin_volumes_Å3": {"Mg": 11.6, "B": 13.8}}, "structure": {"cell": {"a": 3.131, "b": 5.397, "c": 12.017}, "sites": [["Mg", "8i", 0, 0, 0.1377], ["B", "8h", 0, 0.3326, 0]], "relaxed_in": "r²SCAN", "starting_structure": "a calculated one from the Alexandria database"}, "ground_state": {"method": "r²SCAN", "program": "our DFT code", "energy_above_hull_meV_per_atom": 18, "magnetic_order": "none"}, "notes_on_the_results": {"notes": ["The remaining notes are on the crystal's structure and ground state.", "Another structure of this formula, one from Alexandria in space group R-3m, lies 7 meV per atom below the crystal."]}, "run_times": {"this_property": ["Our DFT code, r²SCAN single point with Bader charges (4 atoms, 4,116 k-points): 15 s on 4 vCPUs (AMD EPYC)."]}}